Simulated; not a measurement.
{"formula": "YIrIn", "space_group": "P-62m", "property": "orbital make-up of the electronic states", "method": {"name": "r²SCAN, with Löwdin's projections of the states", "program": "our DFT code", "known_error": "In our tests on 61 crystals, our DFT code and VASP agreed within 0.05 eV on a centre and 1 point on a share nine times in ten, but another choice of orbitals often changes a share by 10 to 60% of itself, and typically moves a centre by 0.1 eV, or by 0.3 for an early metal's d and 0.7 for a metal's p."}, "notes": ["Our DFT code projects the states on free atoms' orbitals, made orthogonal by Löwdin's method, and our own script averages over energy, so counts and shares are approximate.", "A shell's centre is the mean energy of the middle 80% of its filled states, over all its element's atoms, and its marks are the means around their 10% and 90% points. Its count includes its share of the bonds, so a formally empty shell has one too.", "Energies are from the Fermi level, and states are counted down to −12 eV, or −17 for Y 4d, In 5s and In 5p. A shell may have gaps between its marks, so its centre is a mean and needn't be a level. Weight in a distant band can pull a mark far out, and the centre too.", "Densities of states are of both spins, and are converged to about 5%, except beside narrow peaks and in dips. Those at the Fermi level are averaged over about 0.1 eV, so beside a steep edge they take in its tail.", "The rest of the states lies in shells that aren't named, such as most elements' outer s, or in no orbital, as between the atoms. Most metals' empty p shells aren't projected on, so their neighbours' counts and shares take in part of that weight.", "The d shell of Y is wide enough to take in part of the neighbours' states, so its weight in the filled states and at the Fermi level can be too high.", "These states are calculated without spin–orbit coupling, which would split In 5p and Ir 5d."], "caution": "The crystal's structure or ground state is in some doubt; see the notes after the results.", "values": {"filled_shells": {"Y 4d": {"electrons_per_atom": 2.0, "centre_eV": -2.6, "lower_mark_eV": -5.6, "upper_mark_eV": -0.4}, "Ir 5d": {"electrons_per_atom": 8.2, "centre_eV": -2.33, "lower_mark_eV": -3.6, "upper_mark_eV": -1.2}, "In 5s": {"electrons_per_atom": 1.1, "centre_eV": -6.12, "lower_mark_eV": -8.2, "upper_mark_eV": -2.1}, "In 5p": {"electrons_per_atom": 2.1, "centre_eV": -2.97, "lower_mark_eV": -5.9, "upper_mark_eV": -0.4}}, "states_at_the_fermi_level_per_eV_per_atom": 0.61, "mean_states_per_eV_per_atom_in_ranges_from_the_fermi_level": {"−1.5 to 0 eV": 0.58, "−0.3 to 0 eV": 0.6, "0 to 0.3 eV": 0.64, "0 to 1.5 eV": 0.51}, "shares_at_the_fermi_level_percent": {"Y 4d": 35, "In 5p": 29, "Ir 5d": 24, "In 5s": 2, "the rest": 9}, "states_at_the_fermi_level_per_eV_per_atom_of_its_element": {"Y 4d": 0.64, "Ir 5d": 0.44, "In 5s": 0.042, "In 5p": 0.53}}, "structure": {"cell": {"a": 7.461, "c": 3.966}, "sites": [["Y", "3f", 0.4065, 0, 0], ["Ir", "1a", 0, 0, 0], ["Ir", "2d", "1/3", "2/3", 0.5], ["In", "3g", 0.7446, 0, 0.5]], "relaxed_in": "r²SCAN", "starting_structure": "a calculated one from the Alexandria database"}, "ground_state": {"method": "r²SCAN", "program": "our DFT code", "energy_above_hull_meV_per_atom": 6, "magnetic_order": "none"}, "notes_on_the_results": {"notes": ["Within 1.5 eV of the Fermi level the density of states, per eV and atom and averaged over about 0.1 eV, is highest (1.09) at −1.40 eV. Within 1.5 eV of the Fermi level it is lowest (0.21) at +1.45 eV.", "The remaining notes are on the crystal's structure and ground state.", "The crystal lies 6 meV per atom above another structure of this formula, one built by analogy with a form of YIrGa, in space group Pnma."]}, "run_times": {"this_property": ["Our DFT code, r²SCAN single point with density of states (9 atoms, 324 k-points, 1,700-point k-mesh for the density of states): 22 s on 16 vCPUs (AMD EPYC)."]}}